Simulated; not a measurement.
{"formula": "NiInZrTe3", "space_group": "P2_1/m", "property": "Bader charges", "method": {"name": "r²SCAN+rVV10, with Bader's analysis of the density", "program": "our DFT code", "known_error": "In our tests on over 100 crystals, our DFT code's and VASP's mean charges of an element differed by 0.01 e in the median, and by about 0.3 e at most, in perchlorates, where our DFT code's match a calculation with all the electrons."}, "notes": ["Sites are numbered by element in the order of the structure's list, and are given only where an element's atoms differ by 0.05 e or more.", "A Bader charge is not an oxidation state: in a salt it's usually smaller, and in an alloy it also counts how the atoms share the space.", "Our own script averages the atoms' charges, and gives any maximum of the density on a bond between two like atoms of a non-metal or metalloid to those atoms.", "Electrons between the atoms, as in an electride, count as an atom's unless the density has a maximum there.", "The values leave out spin–orbit coupling."], "values": {"mean_charges_e": {"Ni": -0.05, "In": 0.62, "Zr": 1.68, "Te": -0.75}, "charges_of_unlike_sites_e": {"Te1": -0.79, "Te2": -0.96, "Te3": -0.51}, "mean_basin_volumes_Å3": {"Ni": 14.5, "In": 26.9, "Zr": 14.9, "Te": 35.4}}, "structure": {"cell": {"a": 9.091, "b": 3.933, "c": 9.763, "beta": 111}, "sites": [["Ni", "2e", 0.0897, 0.25, 0.1037], ["In", "2e", 0.2254, 0.25, 0.7442], ["Zr", "2e", 0.7011, 0.25, 0.6753], ["Te", "2e", 0.0877, 0.25, 0.364], ["Te", "2e", 0.5476, 0.25, 0.3468], ["Te", "2e", 0.7908, 0.25, 0.9838]], "relaxed_in": "r²SCAN+rVV10", "starting_structure": "a calculated one from the Alexandria database"}, "ground_state": {"method": "r²SCAN+rVV10", "program": "our DFT code", "energy_above_hull_meV_per_atom": 89, "magnetic_order": "none"}, "run_times": {"this_property": ["Our DFT code, r²SCAN+rVV10 single point with Bader charges (12 atoms, 280 k-points): 24 s on 16 vCPUs (AMD EPYC)."]}}